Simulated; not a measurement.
{"formula": "CsKPaF6", "space_group": "P-31c", "property": "band gap", "method": {"name": "HSE06, without phonons or spin–orbit coupling", "program": "dft", "known_error": "We have no test on such magnets, and in our tests on four magnetic dioxides of actinides HSE06 missed the measured gap by 0.3 eV on average."}, "notes": ["Spin–orbit coupling, which is left out, splits a partly filled f shell, and may change this gap markedly.", "The remaining notes are on the crystal's structure and ground state.", "Few compounds of Pa have been made, so a missing competing phase is likelier than usual.", "A partly filled 5f shell has several states in r²SCAN, and a calculation can end in one that is up to 0.1 eV per atom above the lowest, with another gap and another ranking of the magnetic orders.", "r²SCAN puts the filled 5f levels of protactinium too high and the empty ones too low, so the real gap may be much wider than r²SCAN's, as it was by 1.5 to 2 eV in our tests of three dioxides.", "r²SCAN can choose the wrong magnetic order, or give one to a crystal that really has none."], "caution": "The crystal's structure or ground state is in some doubt; see the notes after the results.", "structure": {"cell": {"a": 6.698, "c": 11.57}, "sites": [["Cs", "2b", 0, 0, 0], ["K", "2c", "1/3", "2/3", 0.25], ["Pa", "2d", "2/3", "1/3", 0.25], ["F", "12i", 0.05, 0.3976, 0.6472]], "relaxed_in": "r²SCAN", "starting_structure": "a calculated one from the Alexandria database"}, "values": {"band_gap_eV": 2.99, "gap_type": "direct", "valence_top_at": "Γ", "conduction_bottom_at": "Γ", "least_direct_gap_eV": 2.99, "band_gap_with_spin_orbit_eV": null, "sizes_of_the_largest_moments_within_atomic_spheres_μB": {"Pa": 0.79}}, "ground_state": {"method": "r²SCAN", "program": "dft", "energy_above_hull_meV_per_atom": 57, "band_gap_eV": 1.6, "band_gap_with_spin_orbit_eV": 1.43, "magnetic_order": "ferromagnetic", "kind_of_order_is_decided_in_this_method": false}, "notes_on_the_results": {"notes": ["Both edges belong to the majority spin.", "HSE06 with spin–orbit coupling isn't set up here for magnets. The change that the coupling makes in r²SCAN would leave a gap of 2.82 eV, but what it does to this partly filled shell there needn't hold in HSE06.", "The remaining notes are on the crystal's structure and ground state.", "The ground state's moments on protactinium are the spins alone, without the orbital moments that spin–orbit coupling brings. The real moments on protactinium, and their order, may be quite different, or they may vanish.", "The magnetic order is undecided, since the lowest states are too close to rank with confidence."]}, "run_times": {"this_property": ["HSE06 single point with band energies, 2 runs (18 atoms, 18 k-points, bands at 2 k-points, spin-polarised): 2.5 to 3.3 min each on 16 vCPUs (Intel Xeon).", "PBEsol+U single point, 2 runs (18 atoms, 12 k-points, spin-polarised): 17 to 19 s each on 4 vCPUs (Intel Xeon).", "PBEsol+U search for the lowest filling of the orbitals (18 atoms, 12 k-points, spin-polarised, light settings): 18 s on 4 vCPUs (Intel Xeon).", "Together these used 97 vCPU-minutes."]}}